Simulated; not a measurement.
{"formula": "Ce2Pd4In5", "space_group": "P2_1/m", "property": "relaxed structure and formation energy", "method": {"name": "r²SCAN", "program": "dft", "known_error": "On alloys and other crystals with few anions or none in our tests, it missed measured formation enthalpies by 0.05 eV per atom and volumes by 1.5% on average. Its competing phases and elements may have used any of our builds. Put on one zero, their energies agreed within 0.13 meV per atom in nine of ten, but about one magnetic run in fifty ended in another state."}, "notes": ["The hull is built from a list of measured and predicted phases of these elements, in the same method. Most of those were relaxed by a learned potential and then loosely by DFT, which in a few left the potential's cell as it was.", "In our tests the cohesive energies of 22 transition metals missed by 0.4 eV per atom on average, and a compound carries its elements' errors in proportion.", "The states at the Fermi level are averaged over about 0.1 eV.", "A label such as Ce1 counts that element's sites, in the structure's order.", "The formation energy is relative to fcc Ce, fcc Pd (ferromagnetic in r²SCAN, unlike the real metal; the moments lower that metal by about 10 meV per Pd atom) and tetragonal In.", "Our list of phases has no other structure of this formula, so none was compared.", "r²SCAN leaves the 4f electron of trivalent Ce at the Fermi level, which can make an insulator a metal. A partly filled 4f shell has several states in r²SCAN, and a calculation can end in one that is up to 0.1 eV per atom above the lowest.", "r²SCAN can give a metal moments that are too large, or that the real one lacks, and can choose the wrong order.", "The moment on Ce is the spin alone, without the orbital moment, which opposes the spin and is usually larger."], "values": {"formation_energy_eV_per_atom": -0.718, "energy_above_hull_meV_per_atom": 11, "cohesive_energy_eV_per_atom": 4.02, "band_gap_eV": 0.0, "states_at_fermi_level_per_eV_per_atom": 0.49, "unenhanced_sommerfeld_coefficient_mJ_per_K2_per_mol_of_atoms": 1.15, "density_g_per_cm3": 9.09, "volume_Å3_per_atom": 21.26, "magnetic_order": "antiferromagnetic", "kind_of_order_is_decided_in_this_method": true, "net_moment_μB_per_formula_unit": 0.0, "dimensions_of_bonding": 3, "is_polar": false, "nearest_neighbours_Å": {"Pd–In": 2.74, "Ce–Pd": 2.92}, "neighbours": {"Ce1": "6 Pd at 2.92 to 3.28 Å and 9 In at 3.43 to 3.63 Å", "Ce2": "4 Pd (2 at 3.23 and 2 at 3.31 Å) and 10 In at 3.30 to 3.47 Å", "Pd1": "7 In (2 at 2.80, 4 at 2.81 and 1 at 2.90 Å), 1 Ce at 3.23 Å and 5 Pd (1 at 3.26, 2 at 3.30 and 2 at 3.38 Å)", "Pd2": "6 In (2 at 2.78, 2 at 2.87 and 2 at 2.89 Å), 3 Ce (1 at 2.92 and 2 at 3.31 Å) and 1 Pd at 3.26 Å", "Pd3": "5 In at 2.79 to 2.90 Å, 3 Ce (2 at 3.05 and 1 at 3.28 Å) and 5 Pd (2 at 3.37, 2 at 3.38 and 1 at 3.45 Å)", "Pd4": "6 In at 2.74 to 3.00 Å and 3 Ce (1 at 2.92 and 2 at 3.23 Å)", "In1": "6 Pd at 2.79 to 3.00 Å, 3 In (1 at 3.08 and 2 at 3.28 Å) and 4 Ce (2 at 3.44, 1 at 3.47 and 1 at 3.54 Å)", "In2": "6 Pd at 2.80 to 2.89 Å, 4 In (1 at 3.03, 1 at 3.13 and 2 at 3.37 Å) and 3 Ce (2 at 3.43 and 1 at 3.47 Å)", "In3": "3 Pd (1 at 2.78 and 2 at 2.87 Å), 4 In (1 at 2.98, 1 at 3.03 and 2 at 3.30 Å) and 5 Ce (1 at 3.41, 2 at 3.44 and 2 at 3.63 Å)", "In4": "6 Pd at 2.74 to 2.90 Å, 5 In (1 at 3.13, 2 at 3.28 and 2 at 3.37 Å) and 2 Ce at 3.40 Å", "In5": "3 Pd (2 at 2.81 and 1 at 2.82 Å), 2 In at 2.98 and 3.08 Å and 5 Ce (1 at 3.30, 2 at 3.35 and 2 at 3.57 Å) [2 more In at 3.47 Å]"}, "lowest_mixture_of_other_formulas": [{"formula": "CePd2In2", "space_group": "P2_1/m", "share_of_atoms": 0.682, "formation_energy_eV_per_atom": -0.763, "structure_is_by_analogy": true}, {"formula": "CePd2In4", "space_group": "Pnma", "share_of_atoms": 0.318, "formation_energy_eV_per_atom": -0.658, "structure_is_from": "the Materials Project"}], "energy_above_that_mixture_meV_per_atom": 11}, "structure": {"cell": {"a": 9.652, "b": 4.662, "c": 10.687, "beta": 103.47}, "sites": [["Ce", "2e", 0.1764, 0.25, 0.2011], ["Ce", "2e", 0.2684, 0.25, 0.6114], ["Pd", "2e", 0.3787, 0.25, -0.0005], ["Pd", "2e", 0.4831, 0.25, 0.3125], ["Pd", "2e", 0.8712, 0.25, 0.9876], ["Pd", "2e", 0.9328, 0.25, 0.3192], ["In", "2e", 0.0936, 0.25, 0.8608], ["In", "2e", 0.5815, 0.25, 0.8502], ["In", "2e", 0.6099, 0.25, 0.5741], ["In", "2e", 0.6704, 0.25, 0.1511], ["In", "2e", 0.9197, 0.25, 0.5804]], "relaxed_in": "r²SCAN", "before_relaxation": {"source": "a calculated one from the Materials Project", "space_group": "P2_1/m", "cell": {"a": 9.723, "b": 4.667, "c": 10.641, "beta": 102.7}, "sites": [["Ce", "2e", 0.1737, 0.25, 0.2034], ["Ce", "2e", 0.2756, 0.25, 0.6108], ["Pd", "2e", 0.3772, 0.25, 0.0036], ["Pd", "2e", 0.4832, 0.25, 0.3151], ["Pd", "2e", 0.871, 0.25, 0.9873], ["Pd", "2e", 0.9262, 0.25, 0.3161], ["In", "2e", 0.094, 0.25, 0.8599], ["In", "2e", 0.5826, 0.25, 0.8469], ["In", "2e", 0.6181, 0.25, 0.575], ["In", "2e", 0.6671, 0.25, 0.1499], ["In", "2e", 0.9226, 0.25, 0.579]]}}, "notes_on_the_results": {"notes": ["DFT reaches this structure both by itself and after a learned potential has taken the relaxation's first steps. No distortion of lower symmetry was looked for, except any that an order of spins or orbitals brings, so the crystal may be unstable against one.", "The relaxed crystal is itself among the listed phases, one from the Materials Project, and the Materials Project or the COD lists a sample in its space group."]}, "run_times": {"relaxation_and_ground_state": ["The learned potential PET-MAD, first guess at the structure, which DFT may not use (22 atoms): 18 s on 4 vCPUs (AMD EPYC).", "r²SCAN single point, 2 runs (22 atoms, 24 k-points, spin-polarised): 4.9 to 5.2 min each on 4 vCPUs (AMD EPYC).", "r²SCAN single point, 20 runs (spin-polarised): from 2.0 min (22 atoms, 100 k-points, light settings) to 12 min (44 atoms, 60 k-points, light settings) on 16 vCPUs (AMD EPYC), summing to 94 min.", "r²SCAN single point, 2 runs (44 atoms, 60 k-points, spin-polarised, light settings): 14 to 41 min each on 32 vCPUs (AMD EPYC).", "r²SCAN relaxation, with its SCF unconverged (22 atoms, 80 k-points, spin-polarised): 5.0 min on 16 vCPUs (AMD EPYC).", "r²SCAN relaxation (22 atoms, 80 k-points, spin-polarised, 8 steps): 34 min on 32 vCPUs (AMD EPYC).", "r²SCAN relaxation (22 atoms, 36 k-points, spin-polarised, 5 steps): 7.8 min on 16 vCPUs (AMD EPYC).", "r²SCAN single point, 6 runs: from 19 s (22 atoms, 100 k-points, light settings) to 6.0 min (44 atoms, 96 k-points, spin-polarised) on 16 vCPUs (AMD EPYC), summing to 18 min.", "r²SCAN single point with band energies (44 atoms, 96 k-points, bands at 181 k-points, spin-polarised): 6.5 min on 16 vCPUs (AMD EPYC).", "Together these used 83 vCPU-hours."]}}